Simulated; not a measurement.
{"property": "charge levels of a point defect", "host": "wurtzite AlN", "formula": "AlN", "space_group": "P6_3mc", "defect": "O on a site of N", "symbol": "O_N", "method": "The defects' values and the gaps are calculated by DFT, and not measured. The main ones are the hybrid HSE06's, with PBE0's and r²SCAN's beside them where those were obtained. The program is the DFT code, a plane-wave PAW code, at 420 eV, with one mean-value k-point in each supercell. In every functional the cell is held at r²SCAN's lattice, and the host's sites and the distances between them are r²SCAN's. At each charge r²SCAN relaxed many starts in the small cell (sites, bonds made or broken, spins and random moves), and the best of those in the main cell. HSE06 then relaxed the best few at the charges that might be stable, with further starts where a carrier might settle on one atom. PBE0, whose gap is wider, relaxed HSE06's lowest states again. Charged cells have Kumagai and Oba's correction (Phys. Rev. B 89, 195205), by our own code, with the static permittivity. Band edges are the perfect crystal's in the same functional, a hybrid's from a coarse mesh plus r²SCAN's change to a fine one, and they aren't shifted to the measured gap. As a check of the size, r²SCAN's lowest structures were relaxed again in the large cell. There is no spin–orbit coupling, dispersion term or vibrational energy. Each run's spin is collinear and fixed. Open shells with no net spin were tried only on dangling bonds in a covalent crystal, or where some moments had turned over by themselves. Holes on separate anions were mostly tried only with parallel spins, so their net spin is undecided.", "known_error": "Against 60 measured levels of pairs, most of them in Si and none a deep one in an oxide, this method's HSE06 missed by 0.09 eV on average and by at most 0.42, so close levels or spins may be in the wrong order, and 14 of the 60 came out metastable or at or beyond a band's edge. Against 18 measured binding energies HSE06 missed by 0.21 eV on average and by at most 0.74, nearly always binding too strongly. Other functionals' values weren't checked against measurements. Levels in wide-gap oxides and nitrides are probably less sure, since they move with the share of exact exchange. The large cell moved about 95% of r²SCAN's levels and bindings by 0.09 eV or less, though it tends to move a layered host's further. Searching 61 defects again, with three times the random moves, found a lower state in HSE06 for 5 of them, by 0.2 to 0.5 eV, and at 7 of 183 stable charges.", "definitions": "Each charge has the lowest sites, shape and spin that were found for it, so a level may join states on unlike sites. Levels are thermodynamic. Stable charges, structures and unlabelled values are HSE06's. A level at or just beyond an edge is of a localised state, and may lie inside the real gap, above all where HSE06's is too narrow. Another functional's values are for the same charges, from its own valence band, and may lie outside its own gap. They're left out where no such state was obtained in it, or its lowest isn't counted. A state isn't counted if a carrier has over 30% of its weight spread on the far half of the atoms, so shallow, hydrogen-like levels are missing, and such a donor or acceptor shows as charged across the gap. Nor is one in which the host breaks down at an extreme charge, by joining its anions with more holes than the parts bring or by further atoms leaving their sites, though most that have a milder charge's shape do count, as do most pairs with v_O at +2. Such states weren't searched in full. A state's energy is its cell's less the perfect cell's, with its electrons exchanged at the valence band's top and no reservoir for its atoms. Its nearest atoms are in Å from its middle. An atom's moment is the spin in its share of the cell, which can be a neighbour's dangling bond's. A small v is a vacancy.", "notes_with_values_in_HSE06_unless_they_name_another_method": [], "band_gap_eV": {"HSE06": 5.6, "PBE0": 6.32, "r2SCAN": 4.88}, "stable_charges_in_HSE06": [1, -1], "charge_transition_levels": [{"transition": "(+1/-1)", "above_valence_band_eV": {"HSE06": 5.14, "PBE0": 5.52, "r2SCAN": 4.61, "r2SCAN_in_the_large_cell": 4.62}, "below_conduction_band_in_HSE06_eV": 0.46}], "levels_of_metastable_charges_between": [{"transition": "(+1/0)", "above_valence_band_eV": {"HSE06": 5.31, "PBE0": 5.69, "r2SCAN": 4.69, "r2SCAN_in_the_large_cell": 4.69}, "below_conduction_band_in_HSE06_eV": 0.29}, {"transition": "(0/-1)", "above_valence_band_eV": {"HSE06": 4.97, "PBE0": 5.35, "r2SCAN": 4.53, "r2SCAN_in_the_large_cell": 4.54}, "below_conduction_band_in_HSE06_eV": 0.62}], "states": [{"method": "HSE06", "charge": 1, "stable_for_fermi_levels_eV": [0.0, 5.14], "net_spin_μB": 0, "structure": "One O lies on a 4-fold site of N, with 4 Al at 1.95 to 1.98 Å.", "energy_eV": {"HSE06": -185.734}, "of_which_Kumagai_Oba_correction_eV": 0.211, "nearest_atoms": ["O 0.00 0.00 0.00", "Al -1.61 0.93 0.62", "Al 0.00 -1.85 0.62", "Al 1.61 0.93 0.62", "Al 0.00 0.00 -1.98"]}, {"method": "HSE06", "charge": 0, "stable_for_fermi_levels_eV": null, "net_spin_μB": 1, "structure": "One O lies on a 4-fold site of N, with 4 Al at 1.85 to 2.03 Å. Its largest moments, in μB, are 0.21 on Al, 0.21 on Al and 0.11 on O.", "energy_eV": {"HSE06": -180.425}, "of_which_Kumagai_Oba_correction_eV": 0}, {"method": "HSE06", "charge": -1, "stable_for_fermi_levels_eV": [5.14, 5.6], "net_spin_μB": 0, "structure": "One O lies 0.92 Å from a 4-fold site of N, with 3 Al at 1.75 to 1.83 Å.", "energy_eV": {"HSE06": -175.45}, "of_which_Kumagai_Oba_correction_eV": 0.186, "nearest_atoms": ["O 0.00 0.00 0.00", "Al -0.57 0.33 -1.62", "Al -0.65 -1.32 1.08", "Al 0.81 1.23 1.08", "N 2.49 0.40 0.53", "N 0.91 -2.36 0.53"], "next_state_found": {"method": "HSE06", "higher_by_eV": {"HSE06": 0.18}, "net_spin_μB": 0, "structure": "One O lies 0.99 Å from a 4-fold site of N, with 4 Al at 1.80 to 1.97 Å."}}, {"method": "HSE06", "charge": -2, "stable_for_fermi_levels_eV": null, "net_spin_μB": 1, "structure": "One O lies 0.95 Å from a 4-fold site of N, with 3 Al at 1.73 to 1.85 Å. Its largest moments, in μB, are 0.21 on Al, 0.15 on Al and 0.15 on Al.", "energy_eV": {"HSE06": -169.325}, "of_which_Kumagai_Oba_correction_eV": 0.762}], "search": {"charges_tried": [-3, -2, -1, 0, 1, 2, 3], "r2SCAN_relaxations_in_the_small_cell": 335, "r2SCAN_relaxations_in_the_main_cell": 32, "HSE06_relaxations": 10}, "host_crystal": {"lattice": "relaxed in r²SCAN", "primitive_cell_Å": ["3.1066 0.0000 0.0000", "-1.5533 2.6904 0.0000", "0.0000 0.0000 4.9785"], "atoms_Å": ["Al 0.0000 1.7936 0.0010", "Al 1.5533 0.8968 2.4902", "N 0.0000 1.7936 1.9008", "N 1.5533 0.8968 4.3900"], "static_permittivity_in_r2SCAN_xx_yy_zz": [7.7, 7.7, 9.1], "supercells": {"small": {"atoms": 72, "nearest_image_Å": 9.6}, "main": {"atoms": 160, "nearest_image_Å": 12.4, "matrix": [[-4, 0, 0], [1, -2, 2], [2, 5, 0]], "k_point": [0.188, 0.145, 0.25]}, "large": {"atoms": 320, "nearest_image_Å": 15.9}}}, "run_times": ["search of many r²SCAN relaxations, four at a time, in the small cell, 7 runs (72 atoms): 271 to 654 s each on 16 vCPUs (AMD EPYC).", "r²SCAN relaxation, in the main cell, 33 runs: 26 to 202 s each on 8 vCPUs (AMD EPYC).", "HSE06 band edges, in the primitive cell (4 atoms): 8 s on 32 vCPUs (AMD EPYC).", "r²SCAN band edges, in the primitive cell, 2 runs (4 atoms): 6 to 10 s each on 32 vCPUs (AMD EPYC).", "HSE06 relaxation, in the main cell, 11 runs: 5 to 13 s each on one H100.", "r²SCAN relaxation, in the large cell: 29 s on 32 vCPUs (AMD EPYC).", "r²SCAN relaxation, in the large cell, 4 runs: 4 to 8 s each on one H100.", "PBE0 relaxation, in the main cell, 5 runs: 4 to 7 s each on one H100.", "PBE0 band edges, in the primitive cell (4 atoms): 9 s on 32 vCPUs (AMD EPYC)."]}